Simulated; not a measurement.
{"material": "amorphous Mg₂Sc₂O₅ on 4H-SiC", "family": "amorphous insulators on GaN and silicon carbide", "design": {"channel": "4H-SiC", "host": "Mg", "guest": "Sc", "share": 0.5, "nitrogen": 0}, "what": "one cell of amorphous Mg₂Sc₂O₅", "formula": "Mg26Sc26O65", "method": "Quenched from the melt with the learned potential PET-MAD, which also gave the vibrations, and relaxed with its cell in r²SCAN (our DFT code). The gap with vibrations is from one snapshot, so its difference from the gap at rest is noisy. A gap is at Γ. It passes over one filled level for every 20 anions, and up to as many empty ones that are spread over fewer than ten atoms. The optical permittivity is from r²SCAN in VASP.", "check_against_measurements": {"summary": "Barriers for holes were compared with 18 photoemission values from three groups, mostly of simple oxides on GaN. A change of insulator within one group's values was 0.63 eV off, against 1.03 eV for predicting no change, but among the metal oxides alone it was hardly better than predicting no change. Barriers for electrons failed the same check (1.6 eV off, no better than no change), and oxynitrides, the interface's own dipole and the other properties are unchecked.", "properties": {"barrier for holes": {"bar": "missed, with an error in a change of 0.63 eV, where 0.5 was allowed and predicting no change gives 1.03", "least_change_taken_as_resolved": "0.65 eV"}}, "failed": {"barrier for electrons": "an error in a change of 1.63 eV, against a bar of 0.50 and 1.60 for predicting no change"}}, "known_limit": "Against 12 measured cases on GaN and SiC, ten of this method's conduction edges were within about 0.8 eV, as often high as low. MgO's was about 3 eV too low, and that of an oxide of Al and Ti 1.5 eV too high. So a change in the barrier for electrons between insulators was no better than predicting none.", "caveats": ["By our own rule, a cell is partly crystallised if its cations' strongest Bragg peak is over half a perfect crystal's. Glassy ones have 0.15 to 0.4 of it, and some lie between.", "The hybrid's gaps of these glasses can miss those of real films by about 2 eV either way. Silica's is 9.9 eV against a measured 8.9 (Afanas'ev and Stesmans, 2000), and MgO's barriers on GaN are 2.3 eV for holes and 0.1 for electrons, against a measured 1.2 and 2.8 (Supardan and colleagues, 2019)."], "quench_ps": 14.1, "partly_crystallised": false, "density_g_cm3": 3.241, "optical_permittivity_zz": 3.477, "gap_ev": {"r2scan": 4.0, "hse06": 5.003, "dielectric_dependent_pbe0": 6.083, "dielectric_dependent_pbe0_with_vibrations": 5.658}, "cations": {"Mg": {"anions_around": 4.577, "median_bond_angstrom": 2.023}, "Sc": {"anions_around": 5.538, "median_bond_angstrom": 2.083}}, "largest_force_left_ev_angstrom": 0.046, "structure_from_learned_potential": {"lattice_angstrom": [[11.34, 0.0, 0.0], [0.0, 11.34, 0.0], [0.0, 0.0, 11.34]], "sites_fractional": [["O", 0.1526, 0.8551, 0.2339], ["O", 0.4753, 0.0165, 0.6816], ["O", 0.3123, 0.6136, 0.0517], ["O", 0.0009, 0.5103, 0.9777], ["O", 0.9255, 0.3531, 0.3686], ["O", 0.5453, 0.7085, 0.1687], ["O", 0.3811, 0.5171, 0.306], ["Sc", 0.9313, 0.2907, 0.5361], ["Sc", 0.868, 0.3932, 0.022], ["Sc", 0.539, 0.8613, 0.2937], ["O", 0.2487, 0.1827, 0.6973], ["O", 0.3084, 0.3876, 0.9016], ["O", 0.8819, 0.6388, 0.2781], ["O", 0.7535, 0.4588, 0.1406], ["Mg", 0.9474, 0.5168, 0.7985], ["O", 0.0915, 0.0873, 0.0571], ["Sc", 0.1942, 0.6961, 0.7821], ["Mg", 0.3302, 0.3543, 0.2584], ["Sc", 0.7218, 0.7313, 0.8837], ["Sc", 0.0912, 0.5646, 0.5763], ["O", 0.1569, 0.9858, 0.791], ["Sc", 0.9018, 0.7427, 0.6542], ["Sc", 0.3305, 0.0284, 0.7865], ["Mg", 0.4412, 0.576, 0.1589], ["Sc", 0.0386, 0.7141, 0.2897], ["Sc", 0.2842, 0.9479, 0.3158], ["Mg", 0.2842, 0.6326, 0.3747], ["O", 0.0901, 0.384, 0.5545], ["O", 0.9509, 0.9248, 0.6241], ["Mg", 0.5304, 0.464, 0.3916], ["Mg", 0.4975, 0.311, 0.625], ["Mg", 0.1474, 0.8991, 0.634], ["Sc", 0.9688, 0.6889, 0.0073], ["O", 0.9559, 0.8608, 0.3714], ["Sc", 0.7811, 0.8812, 0.111], ["Sc", 0.3774, 0.804, 0.5389], ["Mg", 0.6835, 0.1137, 0.094], ["O", 0.338, 0.3864, 0.6211], ["O", 0.0829, 0.7352, 0.6419], ["O", 0.0244, 0.0947, 0.312], ["Sc", 0.451, 0.2879, 0.9352], ["O", 0.8424, 0.0483, 0.1449], ["Mg", 0.71, 0.6404, 0.1949], ["O", 0.768, 0.711, 0.5365], ["O", 0.5497, 0.6884, 0.9091], ["Mg", 0.2079, 0.2491, 0.5346], ["O", 0.6964, 0.2119, 0.2424], ["O", 0.7193, 0.8538, 0.7299], ["O", 0.2058, 0.2885, 0.3609], ["Sc", 0.7306, 0.2839, 0.8066], ["Mg", 0.4181, 0.5454, 0.9305], ["Mg", 0.8309, 0.4753, 0.2963], ["Mg", 0.9262, 0.1409, 0.0118], ["O", 0.2921, 0.6391, 0.5437], ["O", 0.042, 0.1514, 0.5718], ["O", 0.9597, 0.8602, 0.068], ["O", 0.5029, 0.7123, 0.6384], ["Sc", 0.0735, 0.1343, 0.7494], ["O", 0.5508, 0.1885, 0.5098], ["O", 0.6907, 0.8957, 0.9506], ["Mg", 0.73, 0.5342, 0.5413], ["Mg", 0.8444, 0.9844, 0.7474], ["O", 0.4541, 0.9173, 0.8857], ["O", 0.5833, 0.9672, 0.1334], ["O", 0.2984, 0.8309, 0.7083], ["O", 0.4996, 0.4415, 0.0454], ["Mg", 0.4661, 0.0364, 0.5104], ["Mg", 0.0638, 0.9469, 0.9378], ["Sc", 0.1323, 0.1989, 0.2111], ["O", 0.7866, 0.3118, 0.629], ["O", 0.5529, 0.2979, 0.7931], ["O", 0.2644, 0.9527, 0.4974], ["O", 0.7705, 0.2311, 0.9794], ["Sc", 0.6034, 0.9813, 0.7974], ["O", 0.3667, 0.7862, 0.3529], ["Mg", 0.7084, 0.1654, 0.5712], ["O", 0.719, 0.1024, 0.7347], ["Sc", 0.8672, 0.191, 0.2733], ["O", 0.0978, 0.6455, 0.1381], ["O", 0.342, 0.1364, 0.9418], ["Sc", 0.4138, 0.5518, 0.6331], ["O", 0.7143, 0.8218, 0.2669], ["O", 0.7876, 0.7029, 0.0458], ["O", 0.9158, 0.5572, 0.6162], ["Sc", 0.4104, 0.0593, 0.1019], ["O", 0.2781, 0.1005, 0.2077], ["Sc", 0.9634, 0.016, 0.4663], ["O", 0.21, 0.3408, 0.1232], ["O", 0.6854, 0.5303, 0.3649], ["Mg", 0.5543, 0.1765, 0.3366], ["O", 0.9452, 0.0549, 0.8603], ["Mg", 0.018, 0.9675, 0.1919], ["O", 0.9565, 0.2739, 0.1367], ["O", 0.8324, 0.1339, 0.455], ["O", 0.5316, 0.1981, 0.0682], ["O", 0.1148, 0.5847, 0.3891], ["O", 0.1346, 0.7744, 0.9332], ["O", 0.56, 0.4683, 0.5649], ["Mg", 0.8155, 0.7609, 0.3831], ["Mg", 0.4403, 0.763, 0.7907], ["Sc", 0.6099, 0.3461, 0.1495], ["Mg", 0.0904, 0.413, 0.3767], ["O", 0.3643, 0.8831, 0.1141], ["Mg", 0.6367, 0.7987, 0.5878], ["O", 0.5432, 0.8819, 0.477], ["O", 0.1235, 0.5293, 0.7526], ["Sc", 0.52, 0.8271, 0.0316], ["O", 0.458, 0.0289, 0.3261], ["O", 0.3507, 0.6101, 0.791], ["Sc", 0.2264, 0.7659, 0.0882], ["Sc", 0.2156, 0.3708, 0.7558], ["Mg", 0.1943, 0.2304, 0.9786], ["O", 0.8093, 0.4305, 0.8559], ["O", 0.8949, 0.6939, 0.8279], ["Mg", 0.1653, 0.4983, 0.0535], ["O", 0.4986, 0.3284, 0.2861], ["O", 0.0864, 0.2772, 0.8489]]}, "structure_after_r2scan": {"lattice_angstrom": [[11.424, -0.242, 0.03], [-0.242, 11.187, 0.059], [0.03, 0.059, 11.393]], "sites_fractional": [["O", 0.1528, 0.8577, 0.2348], ["O", 0.4766, 0.0284, 0.6844], ["O", 0.3087, 0.6154, 0.0531], ["O", 0.0003, 0.5115, 0.9753], ["O", 0.9258, 0.3541, 0.3667], ["O", 0.545, 0.7098, 0.1693], ["O", 0.3811, 0.5151, 0.3086], ["Sc", 0.9295, 0.2918, 0.534], ["Sc", 0.8663, 0.3893, 0.0184], ["Sc", 0.5421, 0.8629, 0.2943], ["O", 0.2467, 0.1805, 0.6981], ["O", 0.3133, 0.3826, 0.8985], ["O", 0.8801, 0.6391, 0.2735], ["O", 0.7554, 0.457, 0.1354], ["Mg", 0.9487, 0.5217, 0.7979], ["O", 0.0932, 0.0876, 0.0592], ["Sc", 0.1943, 0.6979, 0.7847], ["Mg", 0.3303, 0.3501, 0.2584], ["Sc", 0.7183, 0.734, 0.8833], ["Sc", 0.094, 0.5671, 0.5762], ["O", 0.1581, 0.9804, 0.7927], ["Sc", 0.9053, 0.7403, 0.6516], ["Sc", 0.3323, 0.0277, 0.7898], ["Mg", 0.4362, 0.5761, 0.1591], ["Sc", 0.0379, 0.7146, 0.2923], ["Sc", 0.2884, 0.9486, 0.3162], ["Mg", 0.2861, 0.6298, 0.3756], ["O", 0.0892, 0.3854, 0.5531], ["O", 0.949, 0.9247, 0.6269], ["Mg", 0.5272, 0.4614, 0.3932], ["Mg", 0.4928, 0.3071, 0.6268], ["Mg", 0.1558, 0.9019, 0.6327], ["Sc", 0.9628, 0.6874, 0.0105], ["O", 0.9581, 0.8558, 0.3802], ["Sc", 0.7795, 0.8805, 0.1113], ["Sc", 0.3803, 0.8034, 0.5398], ["Mg", 0.6874, 0.1162, 0.0904], ["O", 0.3348, 0.3824, 0.6194], ["O", 0.087, 0.7383, 0.6438], ["O", 0.02, 0.0951, 0.3123], ["Sc", 0.4547, 0.2886, 0.9348], ["O", 0.8424, 0.0495, 0.1437], ["Mg", 0.7073, 0.6382, 0.1946], ["O", 0.7662, 0.7045, 0.5396], ["O", 0.5461, 0.6881, 0.9095], ["Mg", 0.2065, 0.2543, 0.5359], ["O", 0.6985, 0.2156, 0.2393], ["O", 0.7096, 0.8557, 0.7309], ["O", 0.2025, 0.2892, 0.3616], ["Sc", 0.7313, 0.2847, 0.8006], ["Mg", 0.4111, 0.5446, 0.9324], ["Mg", 0.8296, 0.4717, 0.292], ["Mg", 0.9313, 0.1403, 0.0089], ["O", 0.2919, 0.6363, 0.5448], ["O", 0.0387, 0.1524, 0.5723], ["O", 0.959, 0.8584, 0.0728], ["O", 0.5012, 0.7141, 0.6378], ["Sc", 0.0755, 0.1281, 0.7487], ["O", 0.5497, 0.1922, 0.5075], ["O", 0.6908, 0.8986, 0.951], ["Mg", 0.7305, 0.5196, 0.5426], ["Mg", 0.8432, 0.9822, 0.7488], ["O", 0.456, 0.9174, 0.885], ["O", 0.586, 0.9668, 0.1342], ["O", 0.3035, 0.834, 0.7084], ["O", 0.4948, 0.4431, 0.0494], ["Mg", 0.4601, 0.0384, 0.5118], ["Mg", 0.0632, 0.9445, 0.9402], ["Sc", 0.1327, 0.1988, 0.2102], ["O", 0.78, 0.3247, 0.6171], ["O", 0.5546, 0.2938, 0.7918], ["O", 0.2769, 0.9575, 0.4985], ["O", 0.7775, 0.2256, 0.9697], ["Sc", 0.6033, 0.986, 0.796], ["O", 0.3681, 0.787, 0.3538], ["Mg", 0.7045, 0.168, 0.5679], ["O", 0.7267, 0.106, 0.7297], ["Sc", 0.8674, 0.1897, 0.271], ["O", 0.0934, 0.6437, 0.141], ["O", 0.3443, 0.1345, 0.9459], ["Sc", 0.4128, 0.5507, 0.6341], ["O", 0.7158, 0.8215, 0.2709], ["O", 0.7828, 0.7024, 0.0445], ["O", 0.9207, 0.5577, 0.6154], ["Sc", 0.4133, 0.0617, 0.1069], ["O", 0.2807, 0.1059, 0.2102], ["Sc", 0.9585, 0.0166, 0.4689], ["O", 0.2114, 0.3436, 0.1227], ["O", 0.685, 0.5229, 0.3609], ["Mg", 0.5596, 0.1771, 0.3371], ["O", 0.9477, 0.0478, 0.8621], ["Mg", 0.0192, 0.9671, 0.1933], ["O", 0.9579, 0.2764, 0.1347], ["O", 0.8292, 0.1325, 0.4556], ["O", 0.5385, 0.2002, 0.0643], ["O", 0.1159, 0.5874, 0.3896], ["O", 0.1325, 0.7729, 0.936], ["O", 0.5558, 0.4688, 0.5656], ["Mg", 0.8144, 0.7535, 0.3841], ["Mg", 0.4422, 0.7629, 0.7902], ["Sc", 0.6065, 0.3496, 0.1515], ["Mg", 0.0913, 0.4136, 0.3758], ["O", 0.3646, 0.8842, 0.1139], ["Mg", 0.6393, 0.7978, 0.5847], ["O", 0.546, 0.8877, 0.4783], ["O", 0.1228, 0.5285, 0.7525], ["Sc", 0.519, 0.8284, 0.0318], ["O", 0.4605, 0.0296, 0.3198], ["O", 0.3466, 0.6085, 0.7912], ["Sc", 0.2229, 0.7665, 0.0897], ["Sc", 0.2148, 0.3719, 0.7578], ["Mg", 0.2004, 0.2305, 0.9783], ["O", 0.8104, 0.4321, 0.8527], ["O", 0.8916, 0.6981, 0.827], ["Mg", 0.1574, 0.4995, 0.0588], ["O", 0.4958, 0.3244, 0.2865], ["O", 0.0894, 0.2714, 0.8509]]}, "run_times": ["r²SCAN and HSE06 on the channel's crystal in our DFT code (8 atoms): 8 s on 16 vCPUs (Intel Xeon).", "melt, quench and vibrations of the glass with PET-MAD, 6 runs (117 atoms): 1,901 to 2,045 s each on 4 vCPUs (AMD EPYC).", "r²SCAN relaxation of the glass in our DFT code, 6 runs (117 atoms): 92 to 457 s each on 16 vCPUs (AMD EPYC, Intel Xeon).", "levels of the glass in our DFT code, once with HSE06 and twice with dielectric-dependent PBE0, 6 runs (117 atoms): 309 to 605 s each on 16 vCPUs (AMD EPYC, Intel Xeon).", "melt and quench of the insulator on the channel with PET-MAD, 10 runs (288 atoms): 1,220 to 2,086 s each on 16 vCPUs (AMD EPYC, Intel Xeon).", "r²SCAN relaxation of the stack in our DFT code, 10 runs (384 atoms): 201 to 552 s each on 16 vCPUs (Intel Xeon)."]}